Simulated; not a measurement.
{"formula": "BaMnSiSe4", "space_group": "P2_1/m", "property": "orbital make-up of the electronic states", "method": {"name": "r²SCAN+rVV10, with Löwdin's projections of the states", "program": "our DFT code", "known_error": "In our tests on 61 crystals, our DFT code and VASP agreed within 0.05 eV on a centre and 1 point on a share nine times in ten, but another choice of orbitals often changes a share by 10 to 60% of itself, and typically moves a centre by 0.1 eV, or by 0.3 for an early metal's d and 0.7 for a metal's p."}, "notes": ["Our DFT code projects the states on free atoms' orbitals, made orthogonal by Löwdin's method, and our own script averages over energy, so counts and shares are approximate.", "A shell's centre is the mean energy of the middle 80% of its filled states, over all its element's atoms, and its marks are the means around their 10% and 90% points. Its count includes its share of the bonds, so a formally empty shell has one too.", "Energies are from the valence-band top, and states are counted down to −12 eV, or −17 for Ba 5p, Si 3p and Se 4p. A shell may have gaps between its marks, so its centre is a mean and needn't be a level. Weight in a distant band can pull a mark far out, and the centre too.", "The shares of the highest filled and the lowest empty state are means over any states that are degenerate with them. Those within 0.3 eV can differ, since a flatter band nearby can outweigh that state.", "The rest of the states lies in shells that aren't named, such as most elements' outer s, or in no orbital, as between the atoms. At the lowest empty state it is so large that the named shells are a poor description. Most metals' empty p shells aren't projected on, so their neighbours' counts and shares take in part of that weight.", "The empty d shell of Ba is projected on for the shares, and not for the counts.", "The d shell of Ba is wide enough to take in part of the neighbours' states, so its weight in the filled states can be too high.", "These states are calculated without spin–orbit coupling, which would split Ba 5p and Se 4p.", "The remaining notes are on the crystal's structure and ground state.", "Without a U, the gap in r²SCAN+rVV10 of a compound with moments on an open d shell can be several times too narrow.", "r²SCAN+rVV10 can choose the wrong magnetic order, or give one to a crystal that really has none."], "structure": {"cell": {"a": 6.25, "b": 7.084, "c": 8.663, "beta": 105.61}, "sites": [["Ba", "2e", 0.2371, 0.25, 0.0638], ["Mn", "2e", 0.1671, 0.25, 0.5134], ["Si", "2e", 0.7814, 0.25, 0.6826], ["Se", "2e", 0.5327, 0.25, 0.4423], ["Se", "2e", 0.6613, 0.25, 0.9049], ["Se", "4f", 0.034, 0.0071, 0.7115]], "relaxed_in": "r²SCAN+rVV10", "starting_structure": "a calculated one from the Alexandria database"}, "values": {"filled_shells": {"Ba 5p": {"electrons_per_atom": 6.0, "centre_eV": -13.29, "lower_mark_eV": -13.9, "upper_mark_eV": -12.6}, "Mn 3d": {"electrons_per_atom": 5.3, "centre_eV": -3.07, "lower_mark_eV": -4.2, "upper_mark_eV": -1.3}, "Si 3p": {"electrons_per_atom": 2.3, "centre_eV": null, "lower_mark_eV": null, "upper_mark_eV": -3.0}, "Se 4p": {"electrons_per_atom": 4.9, "centre_eV": -2.67, "lower_mark_eV": -5.4, "upper_mark_eV": -0.9}}, "shares_within_0.3_eV_of_the_valence_band_top_percent": {"Se 4p": 88, "Mn 3d": 7, "Ba 5d": 2, "Si 3p": 1, "the rest": 2}, "shares_within_0.3_eV_of_the_conduction_band_bottom_percent": {"Mn 3d": 50, "Se 4p": 14, "Ba 5d": 8, "Si 3p": 3, "the rest": 26}, "shares_of_the_highest_filled_state_percent": {"Se 4p": 94, "Mn 3d": 4, "Ba 5d": 1, "the rest": 1}, "shares_of_the_lowest_empty_state_percent": {"Mn 3d": 33, "Se 4p": 19, "Ba 5d": 6, "Si 3p": 3, "the rest": 40}}, "ground_state": {"method": "r²SCAN+rVV10", "program": "our DFT code", "energy_above_hull_meV_per_atom": 69, "magnetic_order": "antiferromagnetic"}, "notes_on_the_results": {"notes": ["Part of Si 3p lies far down, among the s bands, which pull its lower mark down to −13.2 eV, and can pull its centre too, which comes out at −6.62 eV, so neither is given as a value.", "The highest energy at which Ba 5p holds most of the states is −13.06 eV, with no empty range between that and the next filled states."]}, "run_times": {"this_property": ["Our DFT code, r²SCAN+rVV10 single point with density of states, 2 runs (28 atoms, 3×3×3 k-mesh, 252-point k-mesh for the density of states, spin-polarised): 2.2 to 5.1 min each on 16 vCPUs.", "Of these, the runs added for the analysis of the shells (methods run: r²SCAN+rVV10) used 36 vCPU-minutes.", "Of these, the runs added for the analysis of the band edges (methods run: r²SCAN+rVV10) used 82 vCPU-minutes.", "A calculation may also rest on runs that weren't added for it."]}}